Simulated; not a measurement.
{"formula": "Ba12CaAu6", "space_group": "Im-3", "property": "magnetic ground state among collinear orders", "method": {"name": "r²SCAN", "program": "dft", "known_error": "On metals with no moment on V to Ni or in an f shell in our tests, it told rightly whether a magnet has a net moment or is an antiferromagnet in 4 of 7, gave moments to 7 of 18 that have no magnetic order, and made weak magnets' moments several times too large. Its competing phases and elements may have used any of our builds. Put on one zero, their energies agreed within 0.13 meV per atom in nine of ten, but about one magnetic run in fifty ended in another state."}, "notes": ["The moments are spins alone, and a site's is that within a sphere whose radius is about 0.4 of its atom's shortest bond.", "The values with spin–orbit coupling rest on a further run, with no atom moved and the spins started along c. All the others leave it out.", "r²SCAN can give a metal moments that are too large, or that the real one lacks, and can choose the wrong order."], "caution": "Some of these results are doubtful; see the notes after them.", "values": {"magnetic_order": "ferromagnetic", "kind_of_order_is_decided_in_this_method": false, "net_moment_μB_per_formula_unit": 0.67, "magnetisation_T": 0.009, "site_moments_μB": {"Ca": -0.07}, "spin_polarisation_at_fermi_level_percent": -13, "with_spin_orbit": {"net_spin_moment_μB_per_formula_unit": 0.63}, "without_it_on_the_same_k_points": {"net_spin_moment_μB_per_formula_unit": 0.46}, "list_of_orders": [{"order": "parallel spins", "energy_meV_per_magnetic_atom": 0}, {"order": "no moments", "energy_meV_per_magnetic_atom": 133}]}, "structure": {"cell": {"a": 12.037}, "sites": [["Ba", "24g", 0, 0.1773, 0.3195], ["Ca", "2a", 0, 0, 0], ["Au", "12e", 0.1229, 0, 0.5]], "relaxed_in": "r²SCAN", "starting_structure": "a calculated one from the Alexandria database"}, "ground_state": {"method": "r²SCAN", "program": "dft", "energy_above_hull_meV_per_atom": 36}, "notes_on_the_results": {"notes": ["By their coarse meshes of k-points, the list's energies can be several meV off.", "The polarisation is averaged over about 0.1 eV, and is negative since it favours the minority spin.", "The magnetic order is undecided, since no order with opposed spins was tried. The values are for parallel spins.", "This is the lowest state found from two collinear starts. The list's distances and energies, per Ca, are from rougher runs with fewer k-points, on the structure relaxed from parallel spins. With the two compared states relaxed and with the full k-points, the best other state lies 146 meV per Ca higher. Most of the moment lies outside the spheres of the atoms that count as magnetic, so these energies aren't couplings between those atoms' spins.", "Its states at the Fermi level have no value with spin–orbit coupling, since the ground state and the further runs with it and without it don't all have the same net moment, which may or may not be the coupling's doing."]}}